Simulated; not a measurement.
{"formula": "Cd2TeSe", "space_group": "P-4m2", "property": "lattice thermal conductivity", "of": {"temperature_K": 600}, "method": {"name": "the phonons' Boltzmann equation with three-phonon, four-phonon and isotope scattering, and wave-like tunnelling between branches, on forces from r²SCAN+rVV10", "program": "The DFT code, phono3py 4.13 and FourPhonon 1.3, with our own scripts for the force constants", "known_error": "In our tests near 300 K, some in PBEsol, crystals that were too anharmonic for this method or had imaginary modes came out at 0.3 to 4 times the measured value."}, "notes": ["Te and Se are ordered here on sites with like surroundings, over which a real sample may mix them at random. The conductivity is the ordered model's. Scattering by disorder is left out, so the disordered alloy's may be several times lower, above all where it mixes unlike masses.", "Wavevectors q are in the reciprocal axes of the conventional cell.", "The values leave out spin–orbit coupling.", "The remaining notes are on the crystal's structure and ground state.", "Without spin–orbit coupling, a narrow gap in r²SCAN+rVV10 of a compound of Sb, Te, Hg or Tl can be too wide as well as too narrow.", "With spin–orbit coupling a gap in r²SCAN+rVV10 is usually too narrow, so it needn't be nearer the real one than the gap without."], "caution": "Some of these results are doubtful; see the notes after them.", "structure": {"cell": {"a": 4.47, "c": 6.284}, "sites": [["Cd", "2g", 0, 0.5, 0.2679], ["Te", "1a", 0, 0, 0], ["Se", "1c", 0.5, 0.5, 0.5]], "relaxed_in": "r²SCAN+rVV10", "starting_structure": "a calculated one from the Materials Project"}, "values": {"conductivity_W_per_m_K": null}, "ground_state": {"method": "r²SCAN+rVV10", "program": "dft", "energy_above_hull_meV_per_atom": 15, "magnetic_order": "none"}, "notes_on_the_results": {"notes": ["The conductivity isn't settled, since in displacements as large as thermal motion's at 600 K the cubic forces are 34.9% of the harmonic ones, and we trust force constants of the lattice at rest only up to 30%. Its phonons' widths are on average 7.8% of their frequencies. The fitted force constants give no imaginary phonon.", "The solution itself came to 1.46 W/(m K), as a mean over directions. That and the figures below may be far off, and count as no values. In our tests, crystals that were too anharmonic mostly came out at 0.4 to 0.9 times their measured conductivities, but CuI at 4 times. The force constants were fitted to the forces in 128 randomly displaced supercells, with Born charges found by perturbation theory with r²SCAN.", "By direction, the solution came to 1.47 W/(m K) in the plane of a and b, and 1.42 along c.", "The heat capacity is 1.31 MJ/(m³ K). In displacements as large as classical thermal motion's, the cubic forces are 35% of the harmonic ones. The strongest bonds set that figure, which says little of a loosely held atom. Over all the modes, most of which carry little heat, the phonons' widths are on average 7.8% of their frequencies, and would be 4.5% without four-phonon scattering. Four-phonon collisions make 43% of the scattering of those that carry the heat.", "Half of the heat is carried by phonons below 23 cm⁻¹, and nine tenths below 77, in a spectrum that reaches 191. Half is carried by free paths of over 30 nm, in modes that hold 0.87% of the heat capacity. Half is carried by phonons that are faster than 1.7 km/s, and half by those that live longer than 17 ps. These medians follow whichever modes still carry the heat, so more scattering can raise them.", "By frequency, in steps of 10 cm⁻¹ from zero, the shares of the heat are 13, 26, 23, 12, 8, 4, 3, 2, 2 and 3%, with 4% above 100. By branch, counted from the lowest at each wavevector, the first 6 carry 23, 31, 22, 5, 17 and 2%, and the other 6 together 1%.", "These are the 8 modes with the largest shares of the heat on this mesh of 3,757 wavevectors, each with its number of equivalent wavevectors, its frequency, speed and lifetime, and their joint share: branch 3 at q = (1/17, 0, 0), ×4, 15 cm⁻¹, 3.5 km/s, 94 ps, 5.7%; branch 3 at q = (1/17, 0, 1/13), ×8, 22 cm⁻¹, 3.6 km/s, 29 ps, 3.1%; branch 2 at q = (1/17, 0, 0), ×4, 9 cm⁻¹, 1.9 km/s, 150 ps, 2.9%; branch 2 at q = (1/17, 0, 1/13), ×8, 9 cm⁻¹, 1.5 km/s, 140 ps, 2.8%; branch 2 at q = (2/17, 1/17, 1/13), ×16, 17 cm⁻¹, 1.9 km/s, 42 ps, 2.0%; branch 3 at q = (0, 0, 1/13), ×2, 13 cm⁻¹, 3.2 km/s, 86 ps, 2.0%; branch 3 at q = (1/17, 1/17, 0), ×4, 20 cm⁻¹, 3.2 km/s, 42 ps, 1.9%; branch 1 at q = (1/17, 0, 0), ×4, 5 cm⁻¹, 1.2 km/s, 270 ps, 1.8%. The modes nearest Γ also stand for the longer waves that the mesh misses, so their shares, and those of the lowest frequencies, depend on the mesh. The four-phonon rates are sampled at random, so the lifetime and share of a mode that is scattered mostly that way can be far off.", "It would be 90% higher without four-phonon scattering, the same with one isotope of each element, and 1% lower by relaxation times, which treat every collision as resisting the flow. The rise without four-phonon scattering is more than those collisions' share suggests, partly since it rests on modes with little other scattering, which are sampled coarsely. Tunnelling between modes gives 7% of it, or 0.10 W/(m K), which is left out of the shares of the heat above. Tunnelling isn't calculated again for any figure in grains, with one isotope or without four-phonon scattering. Our own correction for the longest sound waves, which phono3py's mesh samples poorly, gives 11% of the conductivity. In grains of 100 nm, whose walls scatter every phonon, it is 1.01 W/(m K), or 69% as much.", "At 600 K its phonons are strongly damped. Heat then also shifts their frequencies, which is left out, and can change the value by a third or more.", "A separate calculation of its harmonic spectrum, by frozen waves, found no imaginary mode at its own wavevectors."]}, "run_times": {"this_property": ["Drawing of randomly displaced supercells: 1 s on 4 vCPUs (AMD EPYC).", "r²SCAN+rVV10 single point, 82 runs: from 8 s (24 atoms, 12 k-points) to 38 s (32 atoms, 3×3×3 k-mesh) on 16 vCPUs (AMD EPYC), summing to 18 min.", "r²SCAN+rVV10 single point, 50 runs: from 12 s (16 atoms, 2×2×2 k-mesh) to 30 s (24 atoms, 2×2×2 k-mesh) on 4 vCPUs (AMD EPYC), summing to 19 min.", "r²SCAN DFPT permittivity and Born charges with their ground state (4 atoms, 245 k-points, 1,296-point k-mesh for the density and further k-points of its own for the field's response): 49 s on 4 vCPUs (Intel Xeon 6975P-C).", "phono3py and FourPhonon, phonon Boltzmann transport with three-phonon scattering and randomly sampled four-phonon processes, after a fit of force constants to given forces (4 atoms, 3,757 three-phonon q-points): 2.4 min on 16 vCPUs (Intel Xeon).", "Together these used 6.7 vCPU-hours."]}}